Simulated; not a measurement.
{"formula": "La4Ga", "space_group": "P-42_1c", "property": "relaxed structure and formation energy", "method": {"name": "r²SCAN", "program": "dft", "known_error": "On alloys and other crystals with few anions or none in our tests, it missed measured formation enthalpies by 0.05 eV per atom and volumes by 1.5% on average. Its competing phases and elements may have used any of our builds. Put on one zero, their energies agreed within 0.13 meV per atom in nine of ten, but about one magnetic run in fifty ended in another state."}, "notes": ["The hull is built from a list of measured and predicted phases of these elements, in the same method. Most of those were relaxed by a learned potential and then loosely by DFT, which in a few left the potential's cell as it was.", "The states at the Fermi level are averaged over about 0.1 eV.", "The formation energy is relative to double hcp La and α-Ga.", "Our list of phases has no other structure of this formula, so none was compared."], "caution": "Some of these results are doubtful; see the notes after them.", "structure": {"cell": {"a": 6.728, "c": 7.424}, "sites": [["La", "8e", 0.1276, 0.2689, 0.3468], ["Ga", "2a", 0, 0, 0]], "relaxed_in": "r²SCAN", "before_relaxation": {"source": "a calculated one from the Alexandria database", "space_group": "P-42_1c", "cell": {"a": 6.648, "c": 7.458}, "sites": [["La", "8e", 0.125, 0.2667, 0.3471], ["Ga", "2a", 0, 0, 0]]}}, "values": {"formation_energy_eV_per_atom": -0.245, "energy_above_hull_meV_per_atom": 59, "cohesive_energy_eV_per_atom": 3.96, "band_gap_eV": 0.0, "states_at_fermi_level_per_eV_per_atom": 1.07, "unenhanced_sommerfeld_coefficient_mJ_per_K2_per_mol_of_atoms": 2.51, "density_g_per_cm3": 6.18, "volume_Å3_per_atom": 33.61, "magnetic_order": "antiferromagnetic", "kind_of_order_is_decided_in_this_method": true, "net_moment_μB_per_formula_unit": 0.0, "dimensions_of_bonding": 3, "is_polar": false, "nearest_neighbours_Å": {"La–Ga": 3.16}, "neighbours": {"La": "2 Ga at 3.16 and 3.26 Å and 10 La at 3.55 to 4.01 Å", "Ga": "8 La (4 at 3.16 and 4 at 3.26 Å) [triangular dodecahedron]"}, "energy_above_that_mixture_meV_per_atom": 59}, "measured": ["Measured on La80Ga20 (amorphous, metallic glass): Sommerfeld coefficient 6.1 mJ/(K²·mol of atoms) (low-temperature specific heat).", "Measured on La80Ga20 (amorphous): Sommerfeld coefficient 6.1 mJ/(K²·mol of atoms) (metallic glass, specific heat)."], "notes_on_the_results": {"notes": ["DFT reaches this structure both by itself and after a learned potential has taken the relaxation's first steps. No distortion of lower symmetry was looked for, except any that an order of spins or orbitals brings, so the crystal may be unstable against one.", "Only some starts reach its moments, and DFT often gives such a metal moments that the real one lacks, so this one's may not be real."]}, "run_times": {"relaxation_and_ground_state": ["The learned potential PET-MAD, first guess at the structure, which DFT may not use (10 atoms): 11 s on 4 vCPUs (AMD EPYC).", "r²SCAN single point, 13 runs (10 atoms): from 14 s (96 k-points, light settings) to 67 s (96 k-points, spin-polarised, light settings) on 4 vCPUs (AMD EPYC), summing to 9.1 min.", "r²SCAN single point, 5 runs (10 atoms, spin-polarised): from 11 s to 54 s (both of those: 96 k-points, light settings) on 16 vCPUs (AMD EPYC), summing to 2.7 min.", "r²SCAN relaxation, 2 runs (10 atoms, 128 k-points, spin-polarised): 27 s (7 steps) and 65 s (6 steps) on 16 vCPUs (AMD EPYC).", "r²SCAN relaxation (10 atoms, 48 k-points, 3 steps): 20 s on 4 vCPUs (AMD EPYC).", "r²SCAN single point with band energies (10 atoms, 256 k-points, bands at 111 k-points, spin-polarised): 79 s on 16 vCPUs (Intel Xeon).", "Together these used 2.1 vCPU-hours."]}}